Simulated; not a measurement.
{"conductor": "Pt2Si (space group I4/mmm)", "space_group": "I4/mmm (139)", "shape": "a free-standing wire along [110]", "atoms_in_the_bare_cut's_repeat": "Pt4Si2", "nominal_diameter_nm_at_r²SCAN's_lattice": 0.46, "series": ["The wires of Pt2Si (space group I4/mmm) along [110]"], "about": "The ballistic conductance counts the channels that are open along the current, with the atoms at rest. It's the most that this perfect periodic structure could pass, with ideal contacts, and isn't a resistivity: a real line conducts far less once it's longer than a mean free path, and roughness can scatter its surface's states most.", "method": "Plane-wave PAW DFT in VASP, in r²SCAN, PBEsol, RPBE and PBEsol+SOC, at 450 eV, with the datasets Si and Pt, about 11 Å of vacuum and no dipole correction. The structure is r²SCAN's, and in PBEsol and RPBE it's scaled evenly to that method's own bulk volume, without being relaxed again. PBEsol+SOC adds spin–orbit coupling to PBEsol's converged potential, without further self-consistency. The self-consistent run, which gives the work function, has a Gaussian smearing of 0.06 eV, and k-points that span 60 Å or more. In its fixed potential we took the bands and their slopes at 57 k-points in r²SCAN, on a mesh that is 10 times as fine near the Fermi level. Our own script then continued each level linearly across its cell of that mesh, found the chemical potential at 300 K, and averaged the number of open channels over the electrons' energies. The bulk's values are calculated likewise, along the same direction. The nominal diameter and cross-section are those of a cylinder that holds the conductor's atoms at the bulk's mean volume for an atom. The excess energy is at 0 K, over as much of the bulk crystal as its atoms make. 1 fΩ m² is 10⁻¹⁵ Ω m², and one quantum is 77.5 µS.", "structure_found_by": "Of the round cuts of about this diameter through the crystal, we took the one that breaks the fewest bonds for its girth and keeps near the formula, by a count of bonds and not by DFT. It keeps r²SCAN's bulk lattice along its axis, in the shortest repeat. PBEsol relaxed all its atoms, both as cut and from a shaken start with no symmetry. The shaken one ended no lower, to within 4 meV, so r²SCAN then relaxed the other. Longer repeats and other packings weren't searched, so it needn't be the lowest form, and a real wire might reconstruct or break up. r²SCAN's relaxation has 0.1 eV of smearing, and k-points that span 80 Å or more. With those it also tried a start with parallel moments and one with mixed signs. No moment of 0.1 μB stayed that lowers the cell by 3 meV, so the final runs start with no spin. r²SCAN was also searched again with its final run's settings, from parallel and mixed moments, and the lowest settled state is taken if it's over 3 meV lower, in that method alone and with no further relaxation. A gain of under 30 meV must also pass 3 meV on denser k-points. We also relaxed it once more from the start that gave r²SCAN's second state, but that didn't end clearly lower, so it isn't used.", "tests": "Our sums gave free electrons' exact conductance within 1% in one, two and three dimensions, but they can miscount at a node or a small gap, usually upwards, unless the mesh there is very fine. Several metals' bulk conductances are within about 1% of those that a second code, our DFT code, gave by another method, and CoSi's and CuAl2's within 3%. A finer mesh moved most tested bulks' by at most about 1%. In six wires, of Cu, Ru, Mo, NiAl, CoSi and NbAs, a cutoff of 600 eV, 5 Å more vacuum or denser k-points in the self-consistent run moved r²SCAN's conductance by at most 1.3%, its excess energy by 0.2% and its work function by 0.09 eV (2%). Two other settings matter more. ", "lab_check": "The conductance hasn't been checked against measurements. The work functions missed our check, on 24 clean faces of ten elements, in films of 1.5 nm or more, against Derry, Kern and Worth's recommended values (as arXiv:1902.07811 quotes them). On average r²SCAN's were 0.28 eV (5.9%) off, PBEsol's 0.20 eV (4.2%) and RPBE's 0.41 eV (8.7%), mostly too low, where our mark was 5%. Their changes between faces were 38 to 43% off, against a mark of 35%, though about 89% had the right sign.", "doubts": ["Some of these results are doubtful; see the notes after them."], "results": {"r²SCAN": {"ballistic_conductance_along": {"[110]": {"in_quanta_of_2e2_over_h": 2.08, "per_area_of_the_cross_section_per_fOhm_m2": 0.968, "the_bulk's_per_fOhm_m2": 0.539, "over_the_bulk's": 1.79, "quanta_with_the_chemical_potential_shifted_by_eV": {"-0.2": 1.18, "-0.1": 1.91, "+0.1": 2.79, "+0.2": 2.83}}}, "density_of_states_at_the_chemical_potential_per_eV_and_atom_of_the_conductor": 0.43, "the_bulk's_density_of_states": 0.236, "work_function_eV": 4.7, "excess_energy_eV_per_atom": 1.386, "excess_energy_per_nominal_surface_J_m2": 1.65, "another_state_of_the_spins": {"from": "larger starting moments", "moments_muB": {"least": 0.01, "most": 0.04, "sum": 0.18}, "check": "With k-points that span 150 Å, starting from larger moments lowered the cell by 0.0 meV at best, perhaps in another state. That is under 3 meV, so the relaxation's own state is kept.", "conductance_per_area_per_fOhm_m2": {"[110]": 0.985}}}, "PBEsol": {"lengths_scaled_by": 0.9962, "ballistic_conductance_along": {"[110]": {"per_area_of_the_cross_section_per_fOhm_m2": 0.953, "the_bulk's_per_fOhm_m2": 0.541, "over_the_bulk's": 1.76, "quanta_with_the_chemical_potential_shifted_by_eV": {"-0.2": 1.29, "-0.1": 1.95, "+0.1": 2.6, "+0.2": 3.0}, "conductivity_over_the_bulk's_if_all_states_had_one_lifetime": 2.08}}, "density_of_states_at_the_chemical_potential_per_eV_and_atom_of_the_conductor": 0.375, "the_bulk's_density_of_states": 0.248, "work_function_eV": 4.85, "excess_energy_eV_per_atom": 1.492, "excess_energy_per_nominal_surface_J_m2": 1.79}, "RPBE": {"lengths_scaled_by": 1.0118, "ballistic_conductance_along": {"[110]": {"in_quanta_of_2e2_over_h": 2.02, "per_area_of_the_cross_section_per_fOhm_m2": 0.92, "the_bulk's_per_fOhm_m2": 0.533, "over_the_bulk's": 1.73, "quanta_with_the_chemical_potential_shifted_by_eV": {"-0.2": 1.2, "-0.1": 1.92, "+0.1": 2.53, "+0.2": 3.0}, "conductivity_over_the_bulk's_if_all_states_had_one_lifetime": 2.07}}, "density_of_states_at_the_chemical_potential_per_eV_and_atom_of_the_conductor": 0.392, "the_bulk's_density_of_states": 0.258, "work_function_eV": 4.64, "excess_energy_eV_per_atom": 1.033, "excess_energy_per_nominal_surface_J_m2": 1.2}, "PBEsol+SOC": {"lengths_scaled_by": 0.9962, "ballistic_conductance_along": {"[110]": {"in_quanta_of_2e2_over_h": 1.94, "per_area_of_the_cross_section_per_fOhm_m2": 0.912, "the_bulk's_per_fOhm_m2": 0.515, "over_the_bulk's": 1.77, "quanta_with_the_chemical_potential_shifted_by_eV": {"-0.2": 1.19, "-0.1": 1.91, "+0.1": 2.19, "+0.2": 2.93}, "conductivity_over_the_bulk's_if_all_states_had_one_lifetime": 1.83}}, "density_of_states_at_the_chemical_potential_per_eV_and_atom_of_the_conductor": 0.377, "the_bulk's_density_of_states": 0.263}}, "agreement_on_the_conductance_per_area": {"[110]": {"range_across_methods_as_percent_of_their_mean": 6, "it_is": "above the bulk's in every method"}}, "inside_the_wire": {"about": "In r²SCAN. The shares of the conductance along [110] weigh each state by its projections on the atoms' spheres, which favour d orbitals.", "a_bond_joins_atoms_of_the_ideal_cut_within_A": 2.97, "percent_of_the_bulk's_bonds_lost": 42, "mean_change_in_a_bond's_length_percent": -1.1, "widest_distance_across_between_nuclei_A": 3.6, "percent_of_atoms_that_lost_a_bond": 100, "percent_of_the_conductance_on_those": 100}, "structure_in_r²SCAN": {"repeat_A": [[5.5815, 0.0, 0.0]], "currents'_directions": {"[110]": [1.0, 0.0, 0.0]}, "atoms_A": [["Si", 0.0, 3.5, 6.063], ["Pt", 4.186, 5.275, 6.062], ["Pt", 1.395, 5.275, 6.062], ["Pt", 4.186, 1.725, 6.062], ["Pt", 1.395, 1.725, 6.062], ["Si", 2.791, 3.5, 6.062]]}, "notes_on_the_results": {"doubts": ["An atom moved by 1.5 Å from the ideal cut, so this has partly rebuilt itself, and may no longer have the named faces or the crystal's packing.", "In r²SCAN two starts ended in different states of the spins. "]}, "run_times": ["r²SCAN relaxation of a bulk crystal, in VASP, 2 runs (3 atoms): 96 to 104 s each on 16 vCPUs (AMD EPYC, Intel Xeon).", "r²SCAN bands of a bulk crystal, in VASP (3 atoms): 668 s on 32 vCPUs (AMD EPYC).", "PBEsol relaxation of a bulk crystal, in VASP, 2 runs (3 atoms): 15 to 35 s each on 16 vCPUs (AMD EPYC).", "PBEsol bands of a bulk crystal, in VASP (3 atoms): 210 s on 32 vCPUs (AMD EPYC).", "RPBE relaxation of a bulk crystal, in VASP, 2 runs (3 atoms): 19 to 112 s each on 16 vCPUs (AMD EPYC, Intel Xeon).", "RPBE bands of a bulk crystal, in VASP (3 atoms): 232 s on 32 vCPUs (Intel Xeon).", "PBEsol bands with spin–orbit coupling of a bulk crystal, in VASP (3 atoms): 2,504 s on 32 vCPUs (AMD EPYC).", "PBEsol relaxation of a wire, in VASP, which ended unfinished (6 atoms): 203 s on 16 vCPUs (AMD EPYC).", "PBEsol relaxation of a wire, in VASP, 2 runs (6 atoms): 22 to 139 s each on 16 vCPUs (AMD EPYC).", "r²SCAN relaxation of a wire, in VASP (6 atoms): 77 s on 16 vCPUs (Intel Xeon).", "r²SCAN single point of a wire, in VASP, 7 runs (6 atoms): 112 to 614 s each on 16 vCPUs (AMD EPYC, Intel Xeon).", "r²SCAN bands of a wire, in VASP, 2 runs (6 atoms): 353 to 880 s each on 16 vCPUs (Intel Xeon).", "r²SCAN single point of a bulk crystal, in VASP (3 atoms): 176 s on 16 vCPUs (AMD EPYC).", "PBEsol bands of a wire, in VASP (6 atoms): 145 s on 16 vCPUs (AMD EPYC).", "PBEsol single point of a bulk crystal, in VASP (3 atoms): 48 s on 16 vCPUs (AMD EPYC).", "RPBE bands of a wire, in VASP (6 atoms): 169 s on 16 vCPUs (AMD EPYC).", "RPBE single point of a bulk crystal, in VASP (3 atoms): 72 s on 16 vCPUs (Intel Xeon).", "PBEsol bands with spin–orbit coupling of a wire, in VASP (6 atoms): 578 s on 16 vCPUs (Intel Xeon).", "r²SCAN relaxation and then bands of a wire, in VASP (6 atoms): 2,761 s on 16 vCPUs (AMD EPYC)."]}